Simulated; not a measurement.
{"formula": "Sr2LuBiO6", "space_group": "P2_1/c", "property": "electronic permittivity and Born charges", "method": {"name": "HSE06 perturbation theory, with the ions held, on the structure from r²SCAN", "program": "dft", "known_error": "In our tests of HSE06 on 19 crystals without moments, the electronic permittivity was typically 2% from the measured one, and at worst 35% too low."}, "notes": ["The indices and the reflectance, at normal incidence, hold well below the gap and above the vibrations, and the polarisability is by Clausius and Mossotti's relation. A single permittivity is a mean over directions, and the single index and the reflectance follow from the mean electronic permittivity. The principal indices are listed lowest first, and the birefringence is their spread.", "Tensors have x along a and y in the plane of a and b, and a Born tensor is that of the atom at its site's listed position, with a row for each direction of the field. An element's sites are numbered in the structure's order.", "The structure's stability wasn't tested in HSE06.", "The values leave out spin–orbit coupling.", "The remaining notes are on the crystal's structure and ground state.", "The gap in r²SCAN is typically 20 to 30% too narrow, by our tests.", "With spin–orbit coupling a gap in r²SCAN is usually too narrow, so it needn't be nearer the real one than the gap without."], "structure": {"cell": {"a": 5.859, "b": 5.949, "c": 10.175, "beta": 125.07}, "sites": [["Sr", "4e", 0.26, 0.0401, 0.7501], ["Lu", "2a", 0, 0, 0], ["Bi", "2d", 0.5, 0, 0.5], ["O", "4e", 0.1695, 0.027, 0.2556], ["O", "4e", 0.2592, 0.7047, 0.045], ["O", "4e", 0.3442, 0.2144, 0.0464]], "relaxed_in": "r²SCAN", "starting_structure": "a calculated one from the Materials Project"}, "values": {"electronic_permittivity": 4.02, "refractive_index": 2.0, "principal_refractive_indices": [1.999, 2.007, 2.008], "birefringence": 0.009, "reflectance_below_the_gap": 0.112, "electronic_polarisability_Å3_per_formula_unit": 17.4, "electronic_permittivity_tensor": [[4.03, 0, -0.01], [0, 4.03, 0], [-0.01, 0, 4.0]], "born_charges_e": [{"site": "Sr", "mean": 2.48, "tensor": [[2.54, -0.12, -0.07], [-0.16, 2.48, 0], [0.05, 0.07, 2.44]]}, {"site": "Lu", "mean": 4.28, "tensor": [[4.26, -0.34, 0.54], [0.29, 4.32, 0.06], [-0.43, 0.2, 4.27]]}, {"site": "Bi", "mean": 4.81, "tensor": [[4.78, -0.19, -0.32], [0.14, 4.83, -0.06], [0.22, -0.09, 4.81]]}, {"site": "O1", "mean": -2.34, "tensor": [[-1.95, -0.05, -0.07], [-0.13, -1.76, 0.03], [-0.02, 0, -3.32]]}, {"site": "O2", "mean": -2.35, "tensor": [[-2.58, 0.75, 0], [0.73, -2.62, 0.06], [0.03, 0.03, -1.84]]}, {"site": "O3", "mean": -2.34, "tensor": [[-2.52, -0.71, 0.03], [-0.77, -2.67, 0.09], [0.05, 0.11, -1.82]]}]}, "ground_state": {"method": "r²SCAN", "program": "dft", "energy_above_hull_meV_per_atom": 0, "magnetic_order": "none"}, "run_times": {"this_property": ["HSE06 single point (20 atoms, 18 k-points): 30 s on 16 vCPUs (Intel Xeon).", "HSE06 DFPT permittivity and Born charges with their ground state (20 atoms, 18 k-points, further k-points of its own for the field's response): 2.2 min on 16 vCPUs (Intel Xeon).", "Together these used 43 vCPU-minutes."]}}